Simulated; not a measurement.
{"material": "amorphous Sb₆₀Se₄₀", "nominal_atomic_percent": {"Sb": 60.0, "Se": 40.0}, "how_its_cells_were_made": "A learned potential (a NEP) cooled 6 melts of about 100 atoms (starting temperature 1200 K) at 0.7 to 2.1 K/ps, under 0.3 GPa, and another, PET-MAD, annealed them. VASP, in r²SCAN+rVV10 without spin, then relaxed each glass's atoms and volume at 0 K. The melts were cooled under a load, which was chosen to bring six trial glasses near their measured densities. So fast a quench leaves more disorder than a real glass has, and the composition may really crystallise or unmix.", "cell": "Number 5 of 6. One cell's values scatter about the glass's.", "atoms_in_the_cell": {"Sb": 60, "Se": 40}, "structure": {"method": "A learned potential's quench, last relaxed in r²SCAN+rVV10 by our DFT code.", "cubic_cell_side_angstrom": 14.439, "positions_angstrom": {"Sb": [[8.74, 13.59, 9.89], [1.51, 8.94, 6.19], [11.15, 1.58, 0.87], [6.96, 9.67, 2.77], [11.54, 6.63, 3.16], [10.49, 0.87, 11.3], [5.81, 7.08, 7.18], [9.12, 12.23, 0.52], [8.34, 4.06, 5.9], [10.7, 4.19, 14.18], [9.28, 7.77, 12.45], [12.5, 12.07, 5.19], [8.78, 8.95, 8.01], [5.03, 3.71, 9.52], [8.92, 0.54, 13.78], [12.92, 7.66, 10.4], [5.92, 0.33, 7.33], [11.22, 10.26, 8.86], [3.34, 9.54, 2.17], [11.24, 9.15, 1.83], [9.75, 0.6, 5.66], [6.62, 10.58, 13.12], [13.42, 6.26, 7.89], [13.16, 1.7, 8.62], [0.4, 9.29, 13.85], [3.62, 10.0, 8.27], [13.44, 0.44, 13.73], [4.59, 12.46, 4.32], [1.54, 2.22, 7.88], [6.33, 12.05, 1.18], [6.33, 5.09, 13.38], [13.05, 5.63, 0.63], [13.18, 14.22, 3.32], [3.8, 5.37, 5.78], [9.76, 5.62, 10.47], [8.13, 11.43, 6.57], [10.48, 12.9, 7.69], [5.68, 11.79, 9.34], [4.97, 6.93, 0.72], [1.19, 7.67, 11.54], [2.04, 12.96, 9.72], [12.39, 3.91, 5.0], [13.65, 10.3, 3.11], [3.97, 7.43, 9.4], [6.29, 2.64, 4.3], [10.13, 7.51, 5.55], [13.66, 13.27, 8.91], [9.42, 10.66, 4.04], [4.49, 8.65, 12.88], [5.06, 2.55, 0.87], [9.17, 5.36, 2.01], [1.81, 2.7, 11.82], [8.73, 3.2, 11.79], [1.4, 2.82, 3.58], [2.74, 14.19, 0.82], [2.5, 5.5, 0.94], [13.84, 11.17, 11.7], [1.04, 7.75, 2.02], [9.77, 11.13, 11.24], [0.76, 5.28, 13.1]], "Se": [[13.73, 12.36, 1.5], [1.1, 0.32, 4.28], [4.57, 0.63, 13.61], [7.01, 5.13, 8.45], [2.8, 7.44, 4.41], [1.33, 10.17, 9.53], [5.67, 10.15, 5.04], [2.89, 10.49, 14.14], [4.24, 4.79, 11.9], [3.03, 1.0, 10.01], [13.67, 1.99, 11.63], [13.41, 8.1, 6.03], [6.68, 2.03, 10.5], [4.64, 2.49, 6.57], [5.17, 12.32, 11.82], [7.14, 14.13, 5.1], [2.24, 11.36, 3.66], [1.92, 6.87, 7.82], [8.77, 1.84, 7.65], [0.16, 12.35, 6.67], [5.1, 4.86, 3.53], [6.84, 7.01, 11.66], [12.29, 5.14, 10.86], [1.01, 1.7, 0.47], [7.88, 6.59, 4.69], [1.46, 4.21, 9.64], [9.79, 13.0, 2.93], [1.19, 12.99, 12.22], [11.74, 12.21, 12.76], [10.81, 5.61, 7.25], [3.8, 13.21, 6.65], [9.96, 3.17, 3.87], [13.4, 3.27, 2.65], [7.15, 9.73, 10.0], [7.46, 2.27, 1.67], [12.23, 8.0, 13.96], [8.55, 7.62, 0.48], [3.99, 1.02, 2.75], [0.72, 4.08, 5.86], [12.46, 1.41, 6.03]]}}, "density": {"method": "The volume that VASP's r²SCAN+rVV10 gave after the learned potential's quench.", "known_error": "It was about 4% under the measured density in 32 chalcogenide glasses and films.", "g_per_cm3": 5.77}, "thermal_conductivity": {"method": "Calculated by the harmonic theory of Allen and Feldman, in r²SCAN+rVV10 without spin, by our plane-wave PAW DFT code. That relaxed the cell's atoms again at its volume, to 0.003 eV/Å, and found its force constants by perturbation theory, at 300 eV and Γ. They were interpolated to 4×4×4 wavevectors, with the long-ranged forces of the Born charges. A mode's diffusivity sums its couplings to the others by the heat flux, and we gave that sum's delta function a Gaussian's standard deviation of 0.32 meV, which is four spacings of the lower half of the modes. The modes have Bose–Einstein statistics, and the structure is frozen at every temperature. Anharmonicity, the long free paths of sound waves, any electrons' heat and a film's interfaces are left out.", "known_error": "It usually reads low, and it failed its check on changes. For about 35 chalcogenide glasses and films at room temperature, it gave a median of about 0.75 of the measured value, and 0.6 to 1.15 for eight in ten. Most bulk selenides read about 0.7, as did Ge₂Sb₂Te₅, the best-measured film, while one laboratory's films and two Te-rich glasses mostly read high. It followed the changes among bulk Ge–Ga–Se glasses, but among like tellurides it did worse than assuming none. Other temperatures are unchecked, and many such glasses soften or crystallise below 600 K.", "at_300_k_w_per_m_k": 0.196, "along_x_y_and_z_at_300_k_w_per_m_k": [0.201, 0.187, 0.2], "by_temperature_w_per_m_k": {"100 K": 0.18, "150 K": 0.189, "200 K": 0.193, "250 K": 0.195, "300 K": 0.196, "400 K": 0.197, "500 K": 0.198, "600 K": 0.198}}, "dielectric_response": {"method": "Perturbation theory in r²SCAN+rVV10 by our DFT code, on one shifted k-point, with the ions' part from the harmonic modes at Γ. One soft mode can dominate that part in a cell.", "known_error": "These weren't checked against measurements, and defect levels in a quenched cell's gap can inflate them. In 99 chalcogenide cells the electronic constant was a median 6% above that of a method in VASP, and the static one 9%. In this cell, the program warned that the k-points may be too few for this response.", "electronic_dielectric_constant": 24.1, "static_dielectric_constant": 53.6, "mean_born_charges_e": {"Sb": 1.84, "Se": -2.76}}, "notes_on_the_results": {"remarks": ["2 of the 6 melts showed Bragg peaks at first, and ended amorphous only when cooled again, faster."]}, "run_times": ["r²SCAN+rVV10 relaxation, perturbation theory with a field and Allen–Feldman sums in our DFT code (100 atoms): 1,216 s on 16 vCPUs (AMD EPYC)."]}